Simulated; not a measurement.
{"formula": "CsHoZnTe3", "space_group": "Cmcm", "property": "relaxed structure and ground state", "method": {"name": "revPBE+D3", "program": "our DFT code", "in_general": "The crystal is relaxed with density functional theory in our DFT code, a plane-wave PAW code, using revPBE+D3, with spin. That is revPBE, a GGA functional, with the D3(BJ) correction for dispersion forces. DFT starts from a learned potential's guess (PET-MAD or PET-OMat) where that lies near the starting structure, and from the starting structure too where the guess goes far. A few collinear magnetic orders are tried wherever a moment survives, and the relaxation keeps the starting symmetry unless such an order lowers it. All this is at 0 K, for perfectly ordered crystals, without zero-point energy, spin–orbit coupling or a Hubbard U.", "caveats": ["Holding 4f in the core can leave false steps in formation energy against La and Lu, which keep it in the valence. We haven't measured them in revPBE+D3. A frozen 4f shell overstates the lanthanides' contraction. In our r²SCAN tests against measured cells, insulators' volumes were typically 2% too large with Pr or Nd and 1 to 2% too small with Dy to Tm, against 0.5% too large with Y, La or Lu.", "Spin–orbit coupling, which is left out, may narrow this gap. In our tests on 257 tellurides, pooled over methods from PBE and r²SCAN to hybrids and G₀W₀, it took 0.2 eV off the gap in the median, and up to 0.6.", "Our PAW files hold the 4f electrons of Ho in the core, as those of a trivalent ion, so its 4f moments and levels are left out unless a method treats that shell by name."]}, "notes": ["Ho is calculated as trivalent, with its 4f electrons held in the core, so their moment and levels are left out. Its PAW file is pslibrary's, regenerated by Quantum ESPRESSO 7.5's atomic code with an added f projector that was set by agreement with VASP.", "Holding 4f in the core can leave false steps in formation energy against La and Lu, which keep it in the valence. We haven't measured them in revPBE+D3. A frozen 4f shell overstates the lanthanides' contraction. In our r²SCAN tests against measured cells, insulators' volumes were typically 2% too large with Pr or Nd and 1 to 2% too small with Dy to Tm, against 0.5% too large with Y, La or Lu."], "structure": {"cell": {"a": 4.32, "b": 16.725, "c": 11.469}, "sites": [["Cs", "4c", 0, 0.2542, 0.25], ["Ho", "4a", 0, 0, 0], ["Zn", "4c", 0, 0.5394, 0.25], ["Te", "4c", 0, 0.9393, 0.25], ["Te", "8f", 0, 0.3762, 0.5542]], "relaxed_in": "revPBE+D3", "starting_structure": "a measured one from the Crystallography Open Database", "before_relaxation": {"space_group": "Cmcm", "cell": {"a": 4.376, "b": 16.721, "c": 11.582}, "sites": [["Cs", "4c", 0, 0.2555, 0.25], ["Ho", "4a", 0, 0, 0], ["Zn", "4c", 0, 0.5397, 0.25], ["Te", "4c", 0, 0.9411, 0.25], ["Te", "8f", 0, 0.3776, 0.556]]}}, "values": {"volume_Å3_per_atom": 34.53, "density_g_per_cm3": 5.98, "formation_energy_eV_per_atom": -1.038, "band_gap_eV": 1.36, "least_direct_gap_eV": 1.36, "magnetic_order_without_4f_moments": "none"}, "measured": ["Measured at 153 K: a = 4.376 Å, b = 16.721 Å and c = 11.582 Å (Yao et al., Inorganic Chemistry, 2004; COD 4312035). The relaxed volume is 2.2% smaller. In the measured cell, the relaxed fractional coordinates put every atom within 0.04 Å of its measured place."], "notes_on_the_results": {"notes": ["Relaxed CsHoZnTe₃: space group Cmcm, 12 atoms in the primitive cell, 34.53 Å³ per atom, 5.98 g/cm³", "Neighbours: Cs has 8 Te (2 at 3.78, 4 at 3.80 and 2 at 4.04 Å). Ho has 6 Te (2 at 3.04 and 4 at 3.06 Å) [HoTe₆ octahedron]. Zn has 4 Te (2 at 2.65 and 2 at 2.73 Å) [ZnTe₄ tetrahedron, angles 104 to 116°]. Te1 has 2 Zn at 2.73 Å (104° apart), 2 Ho at 3.04 Å and 2 Cs at 3.78 Å. Te2 has 1 Zn at 2.65 Å, 2 Ho at 3.06 Å and 3 Cs (2 at 3.80 and 1 at 4.04 Å). The shortest Ho–Zn distance is 3.65 Å.", "Formation energy: −1.038 eV per atom, from bcc Cs (space group Im-3m), hcp Ho (space group P6_3/mmc), hcp Zn (space group P6_3/mmc) and trigonal Te (space group P3_121).", "Magnetism: no moments survive from a start with parallel spins. Ho's 4f moment is left out, since its 4f electrons are held in the core.", "Band gap (revPBE+D3): 1.36 eV, direct, at Γ. Spin–orbit coupling, which is left out, may narrow this gap. In our tests on 257 tellurides, pooled over methods from PBE and r²SCAN to hybrids and G₀W₀, it took 0.2 eV off the gap in the median, and up to 0.6."]}, "run_times": {"this_calculation": ["Our DFT code, revPBE+D3 single point, 2 runs (12 atoms): 18 s (120 k-points) and 20 s (24 k-points, spin-polarised) on 4 vCPUs (AMD EPYC).", "Our DFT code, revPBE+D3 relaxation (12 atoms, 24 k-points, 11 steps): 58 s on 4 vCPUs (AMD EPYC).", "Our DFT code, revPBE+D3 single point with band energies, 2 runs (12 atoms, 24 k-points): 10 s (bands at 8 k-points) and 30 s (bands at 49 k-points) on 4 vCPUs (AMD EPYC).", "s-dftd3, D3 dispersion energies at several volumes (12 atoms): 1 s on 4 vCPUs (AMD EPYC).", "Together these used 9.1 vCPU-minutes."]}}